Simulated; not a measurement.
{"formula": "MgCuBi", "space_group": "F-43m", "property": "Raman spectrum", "method": {"name": "harmonic modes at Γ, from force constants by perturbation theory in r²SCAN", "program": "The DFT code, with our own scripts for the modes and their symmetries", "known_error": "In our tests on 8 metals, half of 23 measured Raman lines were met within 2.1%, but three were 13 to 15% off."}, "notes": ["Only a few kinds of bond are examined in naming a mode's motion, so it may also stretch others.", "The lines' areas aren't calculated.", "The k-points can move a metal's low modes far: in our tests a denser mesh raised one by half in one metal, and made a large imaginary one real in another.", "The vibrations are calculated without spin–orbit coupling, which can shift them with such heavy atoms."], "caution": "Some of these results are doubtful; see the notes after them.", "values": {"lines_allowed_by_symmetry": 2, "strongest_line_cm-1": null, "strongest_line_percent_of_area": null, "strongest_line_efficiency_1e-9_per_cm_per_sr": null, "total_efficiency_1e-9_per_cm_per_sr": null, "lines": [{"frequency_cm-1": 142, "symmetry": "T2", "kinetic_energy_and_motion": "Cu 62%, Bi 29%; stretches Cu–Bi"}, {"frequency_cm-1": 191, "symmetry": "T2", "kinetic_energy_and_motion": "Mg 83%, Cu 16%"}], "optical_modes_by_where_symmetry_allows_them": {"Raman and infrared": "2T2"}}, "structure": {"cell": {"a": 6.36}, "sites": [["Mg", "4a", 0, 0, 0], ["Cu", "4c", 0.25, 0.25, 0.25], ["Bi", "4b", 0.5, 0.5, 0.5]], "relaxed_in": "r²SCAN", "starting_structure": "a calculated one from the Materials Project"}, "ground_state": {"method": "r²SCAN", "program": "dft", "energy_above_hull_meV_per_atom": 29, "magnetic_order": "none"}, "notes_on_the_results": {"notes": ["In r²SCAN the crystal has no gap, so any laser would be in resonance.", "A separate calculation of its harmonic spectrum, by frozen waves, found no imaginary mode at its own wavevectors."]}, "run_times": {"this_property": ["r²SCAN DFPT Γ-point phonons with their ground state (3 atoms, 15×15×15 k-mesh): 2.0 min on 16 vCPUs (AMD EPYC)."]}}